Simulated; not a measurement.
{"formula": "La2NiAu3Ga4", "space_group": "P-4m2", "property": "orbital make-up of the electronic states", "method": {"name": "r²SCAN, with Löwdin's projections of the states", "program": "our DFT code", "known_error": "In our tests on 61 crystals, our DFT code and VASP agreed within 0.05 eV on a centre and 1 point on a share nine times in ten, but another choice of orbitals often changes a share by 10 to 60% of itself, and typically moves a centre by 0.1 eV, or by 0.3 for an early metal's d and 0.7 for a metal's p."}, "notes": ["Our DFT code projects the states on free atoms' orbitals, made orthogonal by Löwdin's method, and our own script averages over energy, so counts and shares are approximate.", "A shell's centre is the mean energy of the middle 80% of its filled states, over all its element's atoms, and its marks are the means around their 10% and 90% points. Its count includes its share of the bonds, so a formally empty shell has one too.", "Energies are from the Fermi level, and states are counted down to −12 eV, or −17 for La 5d, Ga 4s and Ga 4p. A shell may have gaps between its marks, so its centre is a mean and needn't be a level. Weight in a distant band can pull a mark far out, and the centre too.", "Densities of states are of both spins, and are converged to about 5%, except beside narrow peaks and in dips. Those at the Fermi level are averaged over about 0.1 eV, so beside a steep edge they take in its tail.", "The rest of the states lies in shells that aren't named, such as most elements' outer s, or in no orbital, as between the atoms. Most metals' empty p shells aren't projected on, so their neighbours' counts and shares take in part of that weight.", "The d shell of La is wide enough to take in part of the neighbours' states, so its weight in the filled states and at the Fermi level can be too high.", "The f shell of La is empty in the free atom, so its count is mixed in from other states, and its weight in the filled states and at the Fermi level depends much on the projection.", "These states are calculated without spin–orbit coupling, which would split Au 5d."], "values": {"filled_shells": {"La 5d": {"electrons_per_atom": 2.1, "centre_eV": -2.53, "lower_mark_eV": -7.1, "upper_mark_eV": -0.3}, "La 4f": {"electrons_per_atom": 0.2, "centre_eV": -1.89, "lower_mark_eV": -5.6, "upper_mark_eV": -0.2}, "Ni 3d": {"electrons_per_atom": 8.9, "centre_eV": -1.54, "lower_mark_eV": -2.2, "upper_mark_eV": -0.7}, "Au 5d": {"electrons_per_atom": 9.5, "centre_eV": -5.35, "lower_mark_eV": -6.4, "upper_mark_eV": -4.0}, "Ga 4s": {"electrons_per_atom": 1.2, "centre_eV": -6.57, "lower_mark_eV": -9.0, "upper_mark_eV": -2.0}, "Ga 4p": {"electrons_per_atom": 2.3, "centre_eV": -2.96, "lower_mark_eV": -6.7, "upper_mark_eV": -0.4}}, "states_at_the_fermi_level_per_eV_per_atom": 0.55, "mean_states_per_eV_per_atom_in_ranges_from_the_fermi_level": {"−1.5 to 0 eV": 0.7, "−0.3 to 0 eV": 0.54, "0 to 0.3 eV": 0.59, "0 to 1.5 eV": 0.43}, "shares_at_the_fermi_level_percent": {"Ga 4p": 35, "La 5d": 32, "Ni 3d": 14, "Au 5d": 6, "La 4f": 3, "Ga 4s": 3, "the rest": 7}, "states_at_the_fermi_level_per_eV_per_atom_of_its_element": {"La 5d": 0.88, "La 4f": 0.089, "Ni 3d": 0.79, "Au 5d": 0.11, "Ga 4s": 0.039, "Ga 4p": 0.48}}, "structure": {"cell": {"a": 4.382, "c": 10.453}, "sites": [["La", "2g", 0, 0.5, 0.2453], ["Ni", "1a", 0, 0, 0], ["Au", "1b", 0.5, 0.5, 0], ["Au", "2g", 0, 0.5, 0.6357], ["Ga", "1c", 0.5, 0.5, 0.5], ["Ga", "1d", 0, 0, 0.5], ["Ga", "2g", 0, 0.5, 0.8809]], "relaxed_in": "r²SCAN", "starting_structure": "a calculated one from the Alexandria database"}, "ground_state": {"method": "r²SCAN", "program": "our DFT code", "energy_above_hull_meV_per_atom": 39, "magnetic_order": "none"}, "notes_on_the_results": {"notes": ["Within 1.5 eV of the Fermi level the density of states, per eV and atom and averaged over about 0.1 eV, is highest (1.02) at −1.30 eV. It stays above half of that from −2.18 to +0.33 eV, which reaches beyond those 1.5 eV. Within 1.5 eV of the Fermi level it is lowest (0.34) at +1.40 eV."]}, "run_times": {"this_property": ["Our DFT code, r²SCAN single point with density of states (10 atoms, 256 k-points, 1,575-point k-mesh for the density of states): 33 s on 16 vCPUs (AMD EPYC)."]}}